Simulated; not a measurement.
{"material": "BaZr₀.₂₅Ge₀.₇₅O₃/K₀.₅Na₀.₅Ta₀.₂₅Nb₀.₇₅O₃ on K₀.₅Na₀.₅Ta₀.₂₅Nb₀.₇₅O₃(001)", "family": "junctions of perovskite oxides", "design": {"substrate": "K0.5Na0.5Ta0.25Nb0.75O3", "face": "001", "first": "BaZr0.25Ge0.75O3", "second": "K0.5Na0.5Ta0.25Nb0.75O3"}, "junction": "BaZr₀.₂₅Ge₀.₇₅O₃/K₀.₅Na₀.₅Ta₀.₂₅Nb₀.₇₅O₃ on K₀.₅Na₀.₅Ta₀.₂₅Nb₀.₇₅O₃(001)", "structure": "perovskite", "substrate": "K₀.₅Na₀.₅Ta₀.₂₅Nb₀.₇₅O₃", "face": "(001)", "method": {"program": "dft", "version": "0.2.0 for most permittivities and relaxations of superlattices", "settings": "PAW at 520 eV. Each layer is relaxed in r²SCAN as a strained bulk crystal. Its band edges are those of a dielectric-dependent hybrid, which is PBE0 with its share of exact exchange set once to the inverse of the layer's electronic permittivity in r²SCAN. r²SCAN adds the shifts from a finer k-mesh and from spin–orbit coupling. The potentials at the atoms of an r²SCAN superlattice line up the two layers, whose middles are held while the interfaces relax, and the barriers are the mean of its two interfaces'."}, "check_against_measurements": {"summary": "The barrier for holes was compared with five measured junctions (Schafranek et al., 2011; Treske et al., 2015; Baniecki et al., 2017; Kim et al., 2019; Hoffmann et al., 2026), which are too few for a verdict. Two of the five are photoemission values that their authors think 0.3 and 0.4 eV too small, and two more junctions were left out since laboratories disagree. Its mean error was 0.58 eV in a value, more than the measured values' mean size of 0.34 eV, and 0.43 eV in a change between two junctions, which beats predicting no change (0.73 eV) only through one of the five. Two barriers calculated as 1.1 eV were measured as 0.16 and 0.30 eV, and one calculated as −0.54 eV as 0.15 eV. HSE06, which hadn't been chosen beforehand, did better on the same five, with 0.37 eV in a value and 0.16 eV in a change. The barrier for electrons did worse than predicting no change, with a mean error of 1.2 eV on six junctions, whose values were derived from valence offsets and gaps, or from tunnelling fits that their authors call underestimates (Kim et al., 2017 and 2019; Cho et al., 2021). Alloys and the gaps are unchecked.", "properties": {"barrier for holes": {"bar": "missed, with too few cases, an error in a change of 0.43 eV, against a bar of 0.35 and 0.73 for predicting no change, and an error in a value of 0.58 eV, against a bar of 0.17", "least_change_taken_as_resolved": "0.75 eV"}}, "failed": {"barrier for electrons": "an error in a change of 0.83 eV, against a bar of 0.13 and 0.27 for predicting no change"}}, "warnings": "An alloy is one small ordered cell, the interfaces are undoped, and the atoms don't vibrate. Whether a layer could be grown, or would relax its strain, separate or take another structure, is untested. Each bulk layer keeps a centre of inversion, so a ferroelectric is calculated unpolarised. The superlattice's free planes can polarise. In five junctions with a titanate, barring their moves in the plane changed the r²SCAN line-up by up to 0.05 eV. Relaxed in the DFT code's r²SCAN, eleven alloys' lattice constants lay from 0.1% below to 0.8% above the interpolated ones, so an alloy's strains can be out by that much. Two B cations in equal amounts are in rock-salt order, whose gap may be far from a random alloy's. The layers share an AO plane at one interface and a BO₂ plane at the other, and the barriers are the mean of the two. Those planes leave no charge even where the cations' valences differ, so any electron gas is left out.", "definitions": "The barrier for electrons is the second layer's conduction edge less the first's, and that for holes is the first's valence edge less the second's. Of the four methods, the last is the result, and the only one that the check against measurements speaks of. The substrate only sets the lattice in the plane. Strain is positive under tension, against a lattice that in an alloy is interpolated linearly between calculated ones.", "barriers_from_the_first_layer_into_the_second_eV": {"r²SCAN": {"electrons": -0.92, "holes": 0.58}, "HSE06": {"electrons": -0.933, "holes": 0.439}, "dielectric-dependent hybrid": {"electrons": -0.97, "holes": 0.281}, "that hybrid with spin–orbit coupling": {"electrons": -0.99, "holes": 0.282}}, "calculated_alignment": "staggered (type II)", "layers": [{"material": "BaZr₀.₂₅Ge₀.₇₅O₃", "is_an_ordered_model_of_an_alloy": true, "strains_along_the_cell_vectors_in_the_plane_percent": [-1.28, -1.28], "principal_strains_in_the_plane_percent": [-1.28, -1.28], "strain_along_the_growth_percent": 1.02, "mean_bonds_A": {"Zr–O": 2.09, "Ge–O": 1.949}, "mean_B_O_B_angles_degrees": {"in the plane": 180.0, "across the plane": 180.0}, "electronic_permittivity_r2scan": 4.61, "share_of_exact_exchange": 0.217, "orbitals_of_the_edges_r2scan": {"valence": {"O 2p": 1.0}, "conduction": {"O 2s": 0.169, "O 2p": 0.261, "Zr 5s": 0.03, "Zr 4d": 0.01, "Ge 4s": 0.505, "Ba 5s": 0.005, "Ba 6s": 0.017}}, "gap_eV": {"r²SCAN": 2.456, "HSE06": 3.505, "dielectric-dependent hybrid": 3.91, "that hybrid with spin–orbit coupling": 3.911}, "structure_before_relaxing_A": {"symbols": ["O", "O", "O", "O", "O", "O", "O", "O", "O", "O", "O", "O", "Zr", "Ge", "Ge", "Ge", "Ba", "Ba", "Ba", "Ba"], "cell": [[5.57, 0.0, 0.0], [0.0, 5.57, 0.0], [0.0, 0.0, 8.041733]], "positions": [[1.25325, 1.53175, -0.201018], [4.03825, 1.25325, 0.201018], [1.53175, 4.31675, -0.201018], [4.31675, 4.03825, 0.201018], [0.278535, 0.0, 2.010433], [2.506465, 2.785, 2.010433], [1.25325, 1.53175, 4.221884], [4.03825, 1.25325, 3.819848], [1.53175, 4.31675, 4.221884], [4.31675, 4.03825, 3.819848], [-0.278535, 0.0, 6.031299], [3.063535, 2.785, 6.031299], [0.0, 0.0, 0.0], [2.785, 2.785, 0.0], [0.0, 0.0, 4.020866], [2.785, 2.785, 4.020866], [2.785, 0.0, 2.010433], [0.0, 2.785, 2.010433], [2.785, 0.0, 6.031299], [0.0, 2.785, 6.031299]]}, "structure_after_relaxing_A": {"symbols": ["O", "O", "O", "O", "O", "O", "O", "O", "O", "O", "O", "O", "Zr", "Ge", "Ge", "Ge", "Ba", "Ba", "Ba", "Ba"], "cell": [[5.57, 0.0, 0.0], [0.0, 5.57, 0.0], [1.4e-05, -2e-06, 8.06161]], "positions": [[1.468413, 1.468157, 8.061612], [4.10187, 1.468424, -3.8e-05], [1.468144, 4.101574, 8.061649], [4.101601, 4.101841, -1e-06], [-9e-06, 4e-06, 2.118412], [2.785033, 2.784969, 2.119742], [1.38438, 1.38452, 4.03082], [4.185469, 1.384324, 4.03084], [1.384545, 4.185674, 4.030771], [4.185634, 4.185478, 4.030791], [5.570023, -6e-06, 5.943198], [2.784981, 2.785029, 5.941868], [-0.0, -0.0, 0.0], [2.785, 2.785, 0.0], [7e-06, -1e-06, 4.030805], [2.785007, 2.784999, 4.030805], [2.784998, -3.6e-05, 2.092736], [-5e-06, 2.784969, 2.09279], [2.785016, 3.4e-05, 5.968874], [1.8e-05, 2.78503, 5.96882]]}}, {"material": "K₀.₅Na₀.₅Ta₀.₂₅Nb₀.₇₅O₃", "is_an_ordered_model_of_an_alloy": true, "strains_along_the_cell_vectors_in_the_plane_percent": [0.0, 0.0], "principal_strains_in_the_plane_percent": [0.0, 0.0], "strain_along_the_growth_percent": 0.99, "mean_bonds_A": {"Ta–O": 1.978, "Nb–O": 1.979}, "mean_B_O_B_angles_degrees": {"in the plane": 173.6, "across the plane": 174.2}, "electronic_permittivity_r2scan": 5.36, "share_of_exact_exchange": 0.187, "orbitals_of_the_edges_r2scan": {"valence": {"O 2p": 0.996}, "conduction": {"Ta 5d": 0.009, "Nb 4d": 0.988}}, "gap_eV": {"r²SCAN": 2.117, "HSE06": 3.011, "dielectric-dependent hybrid": 3.221, "that hybrid with spin–orbit coupling": 3.202}, "structure_before_relaxing_A": {"symbols": ["O", "O", "O", "O", "O", "O", "O", "O", "O", "O", "O", "O", "Ta", "Nb", "Nb", "Nb", "K", "Na", "K", "Na"], "cell": [[5.57, 0.0, 0.0], [0.0, 5.57, 0.0], [0.0, 0.0, 7.878]], "positions": [[1.25325, 1.53175, -0.196929], [4.03825, 1.25325, 0.196929], [1.53175, 4.31675, -0.196929], [4.31675, 4.03825, 0.196929], [0.278529, 0.0, 1.9695], [2.506471, 2.785, 1.9695], [1.25325, 1.53175, 4.135929], [4.03825, 1.25325, 3.742071], [1.53175, 4.31675, 4.135929], [4.31675, 4.03825, 3.742071], [-0.278529, 0.0, 5.9085], [3.063529, 2.785, 5.9085], [0.0, 0.0, 0.0], [2.785, 2.785, 0.0], [0.0, 0.0, 3.939], [2.785, 2.785, 3.939], [2.785, 0.0, 1.9695], [0.0, 2.785, 1.9695], [2.785, 0.0, 5.9085], [0.0, 2.785, 5.9085]]}, "structure_after_relaxing_A": {"symbols": ["O", "O", "O", "O", "O", "O", "O", "O", "O", "O", "O", "O", "Ta", "Nb", "Nb", "Nb", "K", "Na", "K", "Na"], "cell": [[5.57, 0.0, 0.0], [0.0, 5.57, 0.0], [4.2e-05, -1.4e-05, 7.956386]], "positions": [[1.321965, 1.461941, 7.8559], [4.132317, 1.346985, -0.000399], [1.437725, 4.223001, 7.956785], [4.248077, 4.108045, 0.100486], [0.05631, 0.083934, 1.987298], [2.70139, 2.728331, 1.989917], [1.309282, 1.475154, 4.079113], [4.120899, 1.335186, 3.978412], [1.449143, 4.2348, 3.977974], [4.260759, 4.094832, 3.877273], [5.513732, -0.083948, 5.969089], [2.868652, 2.841655, 5.966469], [0.0, -0.0, -0.0], [2.785, 2.785, -0.0], [2.1e-05, -7e-06, 3.978193], [2.785021, 2.784993, 3.978193], [2.793777, -0.008848, 1.990548], [0.013587, 2.771133, 1.993837], [2.776265, 0.008835, 5.965838], [-0.013546, 2.798853, 5.962549]]}}], "superlattice": {"thicknesses_A": {"BaZr₀.₂₅Ge₀.₇₅O₃": 22.2, "K₀.₅Na₀.₅Ta₀.₂₅Nb₀.₇₅O₃": 25.9}, "atoms_held": [1, 3, 6, 8, 11, 14, 17, 20, 23, 26, 29, 31, 34, 36, 39, 42, 45, 48, 51, 53, 56, 59, 63, 66, 70, 73, 76, 79, 82, 85, 89, 92, 95, 98, 102, 105, 108, 111, 115, 118], "structure_before_relaxing_A": {"symbols": ["O", "O", "O", "O", "O", "O", "O", "O", "O", "O", "O", "O", "O", "O", "O", "O", "O", "O", "O", "O", "O", "O", "O", "O", "O", "O", "O", "O", "O", "O", "O", "O", "O", "Zr", "Zr", "Zr", "Ge", "Ge", "Ge", "Ge", "Ge", "Ge", "Ge", "Ge", "Ba", "Ba", "Ba", "Ba", "Ba", "Ba", "Ba", "Ba", "Ba", "Ba", "Ba", "O", "O", "O", "O", "O", "O", "O", "O", "O", "O", "O", "O", "O", "O", "O", "O", "O", "O", "O", "O", "O", "O", "O", "O", "O", "O", "O", "O", "O", "O", "O", "O", "O", "O", "O", "O", "O", "O", "O", "Ta", "Ta", "Ta", "Nb", "Nb", "Nb", "Nb", "Nb", "Nb", "Nb", "Nb", "Nb", "Nb", "K", "K", "K", "Na", "Na", "Na", "K", "K", "K", "K", "Na", "Na", "Na"], "cell": [[5.57, 0.0, 0.0], [0.0, 5.57, 0.0], [0.000175, -5.1e-05, 48.027682]], "positions": [[1.468399, 1.468159, 2e-06], [1.468413, 1.468157, 8.061612], [1.468427, 1.468155, 16.123222], [4.101884, 1.468422, 8.061572], [4.101898, 1.46842, 16.123182], [1.46813, 4.101576, 3.9e-05], [1.468144, 4.101574, 8.061649], [1.468158, 4.101572, 16.123259], [4.101615, 4.101839, 8.061609], [4.101629, 4.101837, 16.123219], [5.569991, 4e-06, 2.118412], [5.570005, 2e-06, 10.180022], [5.570019, -0.0, 18.241632], [2.785033, 2.784969, 2.119742], [2.785047, 2.784967, 10.181352], [2.785061, 2.784965, 18.242962], [1.38438, 1.38452, 4.03082], [1.384394, 1.384518, 12.09243], [1.384408, 1.384516, 20.15404], [4.185469, 1.384324, 4.03084], [4.185483, 1.384322, 12.09245], [4.185497, 1.38432, 20.15406], [1.384545, 4.185674, 4.030771], [1.384559, 4.185672, 12.092381], [1.384573, 4.18567, 20.153991], [4.185634, 4.185478, 4.030791], [4.185648, 4.185476, 12.092401], [4.185662, 4.185474, 20.154011], [2.3e-05, -6e-06, 5.943198], [5.570037, -8e-06, 14.004808], [2.784981, 2.785029, 5.941868], [2.784995, 2.785027, 14.003478], [2.785009, 2.785025, 22.065088], [0.0, -0.0, -0.0], [5.570014, -2e-06, 8.06161], [5.570028, -4e-06, 16.12322], [2.785014, 2.784998, 8.06161], [2.785028, 2.784996, 16.12322], [5.570007, -1e-06, 4.030805], [5.570021, -3e-06, 12.092415], [5.570035, -5e-06, 20.154025], [2.785007, 2.784999, 4.030805], [2.785021, 2.784997, 12.092415], [2.785035, 2.784995, 20.154025], [2.784998, 5.569964, 2.092736], [2.785012, 5.569962, 10.154346], [2.785026, 5.56996, 18.215956], [5.569995, 2.784969, 2.09279], [5.570009, 2.784967, 10.1544], [5.570023, 2.784965, 18.21601], [2.785016, 3.4e-05, 5.968874], [2.78503, 3.2e-05, 14.030484], [5.570018, 2.78503, 5.96882], [5.570032, 2.785028, 14.03043], [5.570046, 2.785026, 22.09204], [1.321972, 1.461946, 24.058038], [1.322014, 1.461932, 32.014424], [1.322056, 1.461918, 39.97081], [4.132366, 1.346976, 24.158125], [4.132408, 1.346962, 32.114511], [4.13245, 1.346948, 40.070897], [4.132492, 1.346934, 48.027283], [1.437732, 4.223006, 24.158923], [1.437774, 4.222992, 32.115309], [1.437816, 4.222978, 40.071695], [4.248126, 4.108036, 24.25901], [4.248168, 4.108022, 32.215396], [4.24821, 4.108008, 40.171782], [4.248077, 4.108045, 0.100486], [0.056359, 0.083925, 26.145822], [0.056401, 0.083911, 34.102208], [0.056443, 0.083897, 42.058594], [2.701439, 2.728322, 26.148441], [2.701481, 2.728308, 34.104827], [2.701523, 2.728294, 42.061213], [1.309331, 1.475145, 28.237637], [1.309373, 1.475131, 36.194023], [1.309415, 1.475117, 44.150409], [4.120948, 1.335177, 28.136936], [4.12099, 1.335163, 36.093322], [4.121032, 1.335149, 44.049708], [1.449192, 4.234791, 28.136498], [1.449234, 4.234777, 36.092884], [1.449276, 4.234763, 44.04927], [4.260808, 4.094823, 28.035797], [4.26085, 4.094809, 35.992183], [4.260892, 4.094795, 43.948569], [5.513739, 5.486057, 22.171227], [5.513781, 5.486043, 30.127613], [5.513823, 5.486029, 38.083999], [5.513865, 5.486015, 46.040385], [2.868701, 2.841646, 30.124993], [2.868743, 2.841632, 38.081379], [2.868785, 2.841618, 46.037765], [5.570049, -9e-06, 24.158524], [5.570091, -2.3e-05, 32.11491], [5.570133, -3.7e-05, 40.071296], [2.785049, 2.784991, 24.158524], [2.785091, 2.784977, 32.11491], [2.785133, 2.784963, 40.071296], [2.785, 2.785, -0.0], [5.57007, -1.6e-05, 28.136717], [5.570112, -3e-05, 36.093103], [5.570154, -4.4e-05, 44.049489], [2.78507, 2.784984, 28.136717], [2.785112, 2.78497, 36.093103], [2.785154, 2.784956, 44.049489], [2.793826, 5.561143, 26.149072], [2.793868, 5.561129, 34.105458], [2.79391, 5.561115, 42.061844], [0.013636, 2.771124, 26.152361], [0.013678, 2.77111, 34.108747], [0.01372, 2.771096, 42.065133], [2.776272, 0.00884, 22.167976], [2.776314, 0.008826, 30.124362], [2.776356, 0.008812, 38.080748], [2.776398, 0.008798, 46.037134], [5.556503, 2.798844, 30.121073], [5.556545, 2.79883, 38.077459], [5.556587, 2.798816, 46.033845]]}, "structure_after_relaxing_A": {"symbols": ["O", "O", "O", "O", "O", "O", "O", "O", "O", "O", "O", "O", "O", "O", "O", "O", "O", "O", "O", "O", "O", "O", "O", "O", "O", "O", "O", "O", "O", "O", "O", "O", "O", "Zr", "Zr", "Zr", "Ge", "Ge", "Ge", "Ge", "Ge", "Ge", "Ge", "Ge", "Ba", "Ba", "Ba", "Ba", "Ba", "Ba", "Ba", "Ba", "Ba", "Ba", "Ba", "O", "O", "O", "O", "O", "O", "O", "O", "O", "O", "O", "O", "O", "O", "O", "O", "O", "O", "O", "O", "O", "O", "O", "O", "O", "O", "O", "O", "O", "O", "O", "O", "O", "O", "O", "O", "O", "O", "O", "Ta", "Ta", "Ta", "Nb", "Nb", "Nb", "Nb", "Nb", "Nb", "Nb", "Nb", "Nb", "Nb", "K", "K", "K", "Na", "Na", "Na", "K", "K", "K", "K", "Na", "Na", "Na"], "cell": [[5.57, 0.0, 0.0], [0.0, 5.57, 0.0], [0.000175, -5.1e-05, 48.027682]], "positions": [[1.250593, 1.61071, -0.040506], [1.468413, 1.468157, 8.061612], [1.469675, 1.468678, 16.125835], [4.101884, 1.468422, 8.061572], [4.100459, 1.468686, 16.125882], [1.568268, 4.289093, 0.111526], [1.468144, 4.101574, 8.061649], [1.469621, 4.101295, 16.125997], [4.101615, 4.101839, 8.061609], [4.100582, 4.101312, 16.125989], [5.580767, 0.01475, 2.173693], [5.570005, 2e-06, 10.180022], [5.570389, 0.000103, 18.262583], [2.771672, 2.774818, 2.177622], [2.785047, 2.784967, 10.181352], [2.785034, 2.784963, 18.27058], [1.394127, 1.381948, 4.082571], [1.384394, 1.384518, 12.09243], [1.378123, 1.39701, 20.183599], [4.189796, 1.395029, 4.078608], [4.185483, 1.384322, 12.09245], [4.195664, 1.394711, 20.182753], [1.379515, 4.176353, 4.079168], [1.384559, 4.185672, 12.092381], [1.374566, 4.174595, 20.182686], [4.177132, 4.187979, 4.067101], [4.185648, 4.185476, 12.092401], [4.193439, 4.172051, 20.181792], [-0.001569, -0.000888, 5.961942], [5.570037, -8e-06, 14.004808], [2.786619, 2.786732, 5.98194], [2.784995, 2.785027, 14.003478], [2.787244, 2.787613, 22.133121], [-0.002327, 0.013743, 0.003293], [5.570014, -2e-06, 8.06161], [5.570094, 3.7e-05, 16.137374], [2.785014, 2.784998, 8.06161], [2.785111, 2.785133, 16.094665], [5.5728, 0.003622, 4.061597], [5.570021, -3e-06, 12.092415], [5.569641, -0.000275, 20.193229], [2.782865, 2.782357, 4.076431], [2.785021, 2.784997, 12.092415], [2.78542, 2.785985, 20.150693], [2.788233, 5.567523, 2.177992], [2.785012, 5.569962, 10.154346], [2.784908, 5.570434, 18.265316], [5.571558, 2.789465, 2.158313], [5.570009, 2.784967, 10.1544], [5.570222, 2.78501, 18.223646], [2.785737, -0.000493, 5.999501], [2.78503, 3.2e-05, 14.030484], [5.569367, 2.786271, 5.997704], [5.570032, 2.785028, 14.03043], [5.571698, 2.78125, 22.03645], [1.367768, 1.422442, 24.147392], [1.322014, 1.461932, 32.014424], [1.399459, 1.376969, 39.971872], [4.18918, 1.411858, 24.155213], [4.132408, 1.346962, 32.114511], [4.186642, 1.401664, 40.062078], [3.977626, 1.287498, 48.141645], [1.385366, 4.177332, 24.15882], [1.437774, 4.222992, 32.115309], [1.348161, 4.125644, 40.050867], [4.187538, 4.172738, 24.168008], [4.248168, 4.108022, 32.215396], [4.172628, 4.165137, 40.147077], [4.284242, 4.001608, 0.087855], [0.012705, 0.050492, 26.130575], [0.056401, 0.083911, 34.102208], [0.050446, 0.014578, 42.03426], [2.768855, 2.772912, 26.133334], [2.701481, 2.728308, 34.104827], [2.696378, 2.728053, 42.041626], [1.481162, 1.333253, 28.167531], [1.309373, 1.475131, 36.194023], [1.266866, 1.511655, 44.112688], [4.327103, 1.551936, 28.12861], [4.12099, 1.335163, 36.093322], [4.047327, 1.259065, 44.023413], [1.285894, 4.087803, 28.123402], [1.449234, 4.234777, 36.092884], [1.500935, 4.256362, 44.019515], [4.066609, 4.311405, 28.087777], [4.26085, 4.094809, 35.992183], [4.328115, 4.005908, 43.920279], [5.567894, 5.568491, 22.149891], [5.530705, 5.539938, 30.122768], [5.513823, 5.486029, 38.083999], [5.524737, 5.438326, 45.961667], [2.842243, 2.829116, 30.121427], [2.868743, 2.841632, 38.081379], [2.856336, 2.828733, 46.024324], [5.575076, -0.021424, 24.138131], [5.570091, -2.3e-05, 32.11491], [5.577713, 0.05807, 40.071509], [2.790667, 2.763453, 24.120135], [2.785091, 2.784977, 32.11491], [2.794485, 2.841196, 40.043184], [2.79219, 2.800018, -0.084808], [5.560863, -0.105366, 28.125723], [5.570112, -3e-05, 36.093103], [5.56054, 0.122402, 44.051844], [2.807077, 2.691116, 28.119459], [2.785112, 2.78497, 36.093103], [2.805923, 2.893997, 43.976997], [2.776818, 5.543739, 26.119326], [2.793868, 5.561129, 34.105458], [2.785052, 5.607774, 42.023527], [0.042246, 2.659037, 26.178388], [0.013678, 2.77111, 34.108747], [0.059544, 2.944027, 42.03102], [2.785114, -0.003733, 22.046476], [2.777924, -0.020749, 30.128037], [2.776356, 0.008812, 38.080748], [2.760504, 0.045091, 46.027481], [5.585031, 2.688451, 30.11896], [5.556545, 2.79883, 38.077459], [5.593498, 2.934091, 45.945949]]}}, "run_times": ["r²SCAN relaxation of a strained layer in the DFT code, 4 runs (20 atoms): 34 to 42 s each on 16 vCPUs (AMD EPYC).", "r²SCAN bands and permittivity of a strained layer in the DFT code, 2 runs (20 atoms): 56 to 71 s each on 16 vCPUs (AMD EPYC).", "r²SCAN, HSE06, dielectric-dependent hybrid and spin–orbit levels of a strained layer in the DFT code, 2 runs (20 atoms): 139 to 178 s each on 16 vCPUs (AMD EPYC).", "r²SCAN relaxation of the superlattice (120 atoms): 341 s on 16 vCPUs (AMD EPYC)."]}